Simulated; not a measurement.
{"formula": "ThTc2", "space_group": "P6_3/mmc", "property": "electron–phonon coupling and superconductivity", "method": {"name": "Harmonic phonons and their coupling to the electrons by linear response in PBEsol, with spin–orbit coupling, and then the isotropic Eliashberg equations, with an assumed μ* of 0.13, the conventional value (arXiv:cond-mat/9604124), which we take at the phonons' root mean square energy", "program": "dft", "known_error": "In our tests on 11 heavy superconductors it gave 0.4 to 3.4 times the measured transition temperatures, and typically 0.8 times."}, "notes": ["The mesh of phonons stands for a supercell 19 Å wide. The electrons' smearing of 0.4 eV, with which the phonons were calculated, can hide a weak charge-density wave. For the sums over the Fermi surface, the phonons and their coupling were interpolated onto a much denser mesh.", "Our own script gets the gap at 0 K, which is Δ and not 2Δ, from the isotropic transition by Mitrović's fit, the coherence length from that gap, and the penetration depth from λ and the plasma energy, as means over directions for a crystal without defects.", "It's in PBEsol since we don't run r²SCAN's linear response with spin–orbit coupling."], "caution": "Some of these results are doubtful; see the notes after them.", "structure": {"cell": {"a": 5.229, "c": 9.789}, "sites": [["Th", "4f", "1/3", "2/3", 0.0648], ["Tc", "2a", 0, 0, 0], ["Tc", "6h", 0.8306, 0.6612, 0.25]], "relaxed_in": "r²SCAN", "starting_structure": "a calculated one from the Materials Project"}, "values": {"electron_phonon_coupling_lambda": 0.66, "lambda_by_the_element_that_moves": {"Th": 0.27, "Tc": 0.39}, "three_lowest_branches_share_of_lambda_percent": 23, "most_strongly_coupled_share_of_the_zone_that_gives_half_of_lambda_percent": 46, "superconducting_temperature_K": 2.3, "superconducting_temperature_at_other_mu_star_K": {"0.10": 3.3, "0.16": 1.5}, "superconducting_temperature_anisotropic_K": 2.3, "superconducting_temperature_by_mcmillans_formula_K": 2.7, "superconducting_temperature_by_allen_and_dynes_formula_K": 2.7, "superconducting_gap_meV": 0.36, "gap_spread_percent": 29, "london_penetration_depth_nm": 73, "coherence_length_nm": 120, "sommerfeld_coefficient_with_phonon_enhancement_mJ_per_K2_per_mol_of_formula_units": 9.4, "states_of_both_spins_at_fermi_level_per_eV_per_atom": 0.8, "plasma_energy_eV": 3.5, "root_mean_square_fermi_speed_1e6_m_per_s": 0.33, "coupling_weighted_logarithmic_mean_phonon_energy_meV": 10, "coupling_weighted_root_mean_square_phonon_energy_meV": 14, "lambda_times_mean_square_phonon_energy_meV2": 130, "phonon_energy_below_which_half_of_lambda_lies_meV": 11, "highest_phonon_energy_meV": 33}, "measured": ["Measured: superconducting temperature 5.3 K (C-14)."], "ground_state": {"method": "r²SCAN", "program": "dft", "energy_above_hull_meV_per_atom": 0, "magnetic_order": "none"}, "notes_on_the_results": {"notes": ["The values aren't for the structure given, but for the one to which it relaxes again in PBEsol without spin–orbit coupling, where its volume is 2.9% smaller.", "The anisotropic transition temperature is from equations that let the gap vary over the Fermi surface, and follow the density of states away from the Fermi level. At a quarter of that temperature, the middle 90% of the states at the Fermi level have gaps of 0.31 to 0.42 meV, a spread of 29% of their mean.", "With an eighth of the points on the mesh for the Fermi surface, λ comes out within 1%, and the transition within 0.1 K. The full mesh's density of states is within 3% of the converged one. There were 2 runs, in which the phonons' mesh, the k-points and the Fermi surface's mesh stood for supercells of the following widths. At 16, 31 and 94 Å, the softest phonons depended much on their interpolation, and λ was 0.65. The run at 19, 38 and 96 Å gave this result.", "The remaining notes are on the crystal's structure and ground state.", "Learned potentials relaxed some other structures of this formula and put them higher, and DFT didn't calculate them, so one may still be lower."]}, "run_times": {"this_property": ["PBEsol single point, 2 runs (12 atoms): 6 s (75 k-points) and 13 s (500 k-points) on 4 vCPUs (AMD EPYC).", "PBEsol relaxation (12 atoms, 196 k-points, 6 steps): 19 s on 4 vCPUs (AMD EPYC).", "PBEsol+SOC DFPT electron–phonon coupling with its ground state, Boltzmann resistivity and Eliashberg equations, 2 runs (12 atoms): 99 min (144 k-points, 18-point q-mesh, 3,888-point fine k- and q-mesh) and 2.6 h (256 k-points, 32-point q-mesh, 4,000-point fine k- and q-mesh) on 60 vCPUs (Intel Xeon).", "Together these used 254 vCPU-hours."]}}